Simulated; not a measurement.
{"formula": "Cu6Zn3Sn3Se4S8", "space_group": "Cm", "property": "point defect", "of": {"defect": "Zn vacancy", "site": ["Zn", "2a", 0.507, 0, 0.5133]}, "method": {"name": "HSE06 supercell at one k-point, with the atoms held where r²SCAN left them after a search in PBEsol, and corrected for its size", "program": "VASP 6.6.1, with our DFT code for the band gap and the permittivities, and pydefect 0.10.1 for the correction"}, "notes": ["Charges from +2 to −2 were calculated, in a supercell of 96 atoms whose images lie 11.0 Å apart. There, at one mean-value k-point, away from Γ, VASP relaxed 17 defect structures with PBEsol, and then, with r²SCAN, the best at each charge that the defect held. A relaxation stops, often at its first step in the second functional, once it is predicted to gain under 4 meV more in the first or 8 meV in the second, and that gain is counted. One that runs out of steps may have up to 50 meV left. The size correction (after Kumagai and Oba) uses a static permittivity of 10.9 to 12.0 by axis, from our DFT code's perturbation theory with r²SCAN. That functional gives this crystal a direct gap of only 0.19 eV, so the permittivity is a rough one, from a coarse k-mesh that avoids the points of high symmetry. Of three sites it is on the one that is lowest at a charge of −2, by 0.01 and 0.06 eV in PBEsol. Its other charges were started only there, and on another site its levels may differ.", "VASP then ran HSE06 on three of the defect's structures and on the perfect cell, with the atoms held. Those are the states that were stable in r²SCAN or might become so, and the hybrid hasn't tested any other charge. The valence-band top is the perfect cell's highest level, moved by r²SCAN's step from its k-point to the true top, and the gap of 0.9 eV is HSE06's by our DFT code. These values leave out spin–orbit coupling, which hardly changes the ground state's gap.", "At a charge of 0 or above, the vacancy's holes can bond the anions around it in many ways. So further starting structures brought those anions together, or moved one towards the empty site. The most promising new structures, if any, were also relaxed in r²SCAN, and count where it finds them clearly lower. A still lower one isn't ruled out.", "The remaining notes are on the crystal's structure and ground state.", "r²SCAN puts Cu's and Ag's filled d levels too high, so such a compound's gap is typically 0.6 to 1.1 eV too narrow, and can close."], "caution": "Some of these results are doubtful; see the notes after them.", "values": {"host_band_gap_eV": 0.93}, "structure": {"cell": {"a": 7.799, "b": 7.742, "c": 17.033, "beta": 103.3}, "sites": [["Cu", "4b", 0, 0.2345, 0], ["Cu", "4b", 0.1628, 0.2498, 0.3289], ["Cu", "4b", 0.3354, 0.2361, 0.6698], ["Zn", "2a", 0.1785, 0, 0.8422], ["Zn", "2a", 0.507, 0, 0.5133], ["Zn", "2a", 0.8412, 0, 0.1723], ["Sn", "2a", 0.0023, 0, 0.5086], ["Sn", "2a", 0.3323, 0, 0.1702], ["Sn", "2a", 0.6662, 0, 0.8401], ["Se", "2a", 0.2189, 0, 0.4168], ["Se", "2a", 0.5495, 0, 0.0791], ["Se", "2a", 0.695, 0, 0.4161], ["Se", "2a", 0.8852, 0, 0.7499], ["S", "2a", 0.0335, 0, 0.084], ["S", "2a", 0.3686, 0, 0.7529], ["S", "4b", 0.0493, 0.2551, 0.5973], ["S", "4b", 0.2141, 0.2437, 0.9275], ["S", "4b", 0.3772, 0.2565, 0.2578]], "relaxed_in": "r²SCAN", "starting_structure": "a calculated one from the Materials Project"}, "ground_state": {"method": "r²SCAN", "program": "our DFT code", "energy_above_hull_meV_per_atom": 18, "magnetic_order": "none"}, "notes_on_the_results": {"notes": ["A carrier is widely spread in the hybrid. In so small a cell its exchange with itself and the size correction then make its level too deep, so that isn't settled. In our tests such acceptors came out 0.15 to 0.35 eV deeper than measured.", "As the Fermi level rises through the gap, the defect's charge goes from 0 to −1, then −2. (0/−1) isn't settled, and came out 0.14 eV above the valence-band top and 0.79 eV below the conduction-band bottom. (−1/−2) isn't settled, and came out 0.43 eV above the valence-band top and 0.49 eV below the conduction-band bottom. No positive state was found to be stable in the gap.", "Counting from the valence-band top, the study from r²SCAN's energies, in the same gap, has (0/−1) not settled; (−1/−2) at 0.26 eV.", "At a charge of −2, its 2 nearest S (at first 2.35 Å away) move about 0.05 Å inwards, and its 2 nearest Se (at first 2.46 Å away) move about 0.15 Å inwards. At a charge of −1, with one unpaired electron, its 2 nearest S (at first 2.35 Å away) move about 0.05 Å inwards, and its 2 nearest Se (at first 2.46 Å away) move about 0.15 Å inwards. At a charge of 0, its 2 nearest S (at first 2.35 Å away) move about 0.05 Å inwards, and its 2 nearest Se (at first 2.46 Å away) move about 0.15 Å inwards.", "At a charge of 0 and −1 a carrier has a wide orbital, which in so small a cell gains up to 0.07 eV too much by exchange with itself, so it may be bound that much less.", "The remaining notes are on the crystal's structure and ground state.", "The ground state's band edges weren't searched for again with spin–orbit coupling, so its gap with that may be too wide."], "on_the_method": {"known_error": "This sort of defect wasn't checked systematically, but donors' levels deeper than 0.1 eV were 0.3 eV from measured ones on average, and anion vacancies' 0.5 eV."}}, "run_times": {"this_property": ["Our DFT code, r²SCAN single point (24 atoms, 24 k-points): 33 s on 4 vCPUs (AMD EPYC).", "Our DFT code, HSE06 single point with band energies, 2 runs (24 atoms, 48 k-points): 6.8 min (bands at 1 k-point) and 8.6 min (bands at 5 k-points) on 32 vCPUs (AMD EPYC).", "Our DFT code, HSE06 single point (24 atoms, 48 k-points): 6.0 min on 32 vCPUs (AMD EPYC).", "Our DFT code, r²SCAN single point with band energies (24 atoms, 48 k-points, bands at 4 k-points): 16 s on 16 vCPUs (AMD EPYC).", "Our DFT code, r²SCAN DFPT permittivity and Born charges with their ground state (24 atoms, 18 k-points): 13 min on 16 vCPUs (AMD EPYC).", "Our DFT code, r²SCAN DFPT Γ-point phonons with their ground state (24 atoms, 18 k-points): 2.9 h on 16 vCPUs (AMD EPYC).", "pydefect, finite-size charge corrections, 12 runs: 2 to 4 s each on 4 vCPUs, summing to 32 s.", "Its runs, timed or not, include those on the perfect crystal, and the semilocal search for the defect's structures."]}}